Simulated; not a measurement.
{"formula": "Cu2InBSe4", "space_group": "I-4", "property": "Raman spectrum", "method": {"name": "harmonic modes at Γ, from force constants, Born charges and Raman tensors by perturbation theory in r²SCAN, with Placzek's formula for a powder's areas at 532 nm and 300 K, off resonance", "program": "The DFT code, with our own scripts for the modes, their symmetries and their areas", "known_error": "In our tests on 40 insulators, half of 110 measured Raman lines were met within 1.4%, and nine in ten within 7%; the line of largest area was the one that is measured strongest in 8 of 10 crystals (whose spectra we took from memory), and no efficiency was set against a measured one."}, "notes": ["Strongest means of largest area. Widths aren't calculated, and a narrow line may stand taller.", "Only a few kinds of bond are examined in naming a mode's motion, so it may also stretch others.", "Copper's filled 3d levels lie too high in r²SCAN, which often makes the gap far too narrow, so the electrons' response may be several times too large.", "Stability away from Γ wasn't calculated.", "The remaining notes are on the crystal's structure and ground state.", "r²SCAN puts Cu's and Ag's filled d levels too high, so such a compound's gap is typically 0.6 to 1.1 eV too narrow, and can close."], "caution": "Some of these results are doubtful; see the notes after them.", "values": {"lines_allowed_by_symmetry": 15, "strongest_line_cm-1": 191, "strongest_line_percent_of_area": 47, "strongest_line_efficiency_1e-9_per_cm_per_sr": 8900, "total_efficiency_1e-9_per_cm_per_sr": 19000, "lines": [{"frequency_cm-1": 60, "symmetry": "E", "area_percent_of_strongest": 17, "kinetic_energy_and_motion": "Cu 49%, Se 34%, In 16%"}, {"frequency_cm-1": 86, "symmetry": "B", "area_percent_of_strongest": 1, "kinetic_energy_and_motion": "In 41%, Cu 35%, Se 23%"}, {"frequency_cm-1": 99, "symmetry": "B", "area_percent_of_strongest": 6, "kinetic_energy_and_motion": "Cu 83%"}, {"frequency_cm-1": 104, "symmetry": "E", "area_percent_of_strongest": 8, "kinetic_energy_and_motion": "Cu 44%, In 28%, Se 26%"}, {"frequency_cm-1": 147, "symmetry": "E", "area_percent_of_strongest": 30, "kinetic_energy_and_motion": "Cu 56%, Se 38%; stretches Cu–Se"}, {"frequency_cm-1": 184, "symmetry": "A", "area_percent_of_strongest": 6, "kinetic_energy_and_motion": "Se 100%; stretches Cu–Se"}, {"frequency_cm-1": 186, "symmetry": "B", "area_percent_of_strongest": 4, "kinetic_energy_and_motion": "Se 46%, Cu 38%, In 15%; stretches Cu–Se"}, {"frequency_cm-1": 191, "symmetry": "A", "area_percent_of_strongest": 100, "kinetic_energy_and_motion": "Se 100%"}, {"frequency_cm-1": 191, "symmetry": "B", "area_percent_of_strongest": 4, "kinetic_energy_and_motion": "Se 80%; bends BSe₄ groups"}, {"frequency_cm-1": 193, "symmetry": "E", "area_percent_of_strongest": 4, "kinetic_energy_and_motion": "Se 68%, Cu 26%; stretches Cu–Se"}, {"frequency_cm-1": 225, "symmetry": "A", "area_percent_of_strongest": 4, "kinetic_energy_and_motion": "Se 100%; stretches B–Se symmetrically"}, {"frequency_cm-1": 225, "symmetry": "E", "area_percent_of_strongest": 6, "kinetic_energy_and_motion": "Se 74%, In 25%"}, {"frequency_cm-1": 246, "symmetry": "B", "area_percent_of_strongest": 10, "kinetic_energy_and_motion": "Se 76%, In 17%; bends BSe₄ groups"}, {"frequency_cm-1": 518, "symmetry": "B", "area_percent_of_strongest": 6, "kinetic_energy_and_motion": "B 95%; stretches B–Se antisymmetrically"}, {"frequency_cm-1": 519, "symmetry": "E", "area_percent_of_strongest": 8, "kinetic_energy_and_motion": "B 95%; stretches B–Se antisymmetrically"}], "optical_modes_by_where_symmetry_allows_them": {"Raman": "3A", "Raman and infrared": "6B + 6E"}, "mean_electronic_permittivity": 9.33}, "structure": {"cell": {"a": 5.515, "c": 10.827}, "sites": [["Cu", "2a", 0, 0, 0], ["Cu", "2c", 0, 0.5, 0.25], ["In", "2b", 0, 0, 0.5], ["B", "2d", 0, 0.5, 0.75], ["Se", "8g", 0.2059, 0.2615, 0.8579]], "relaxed_in": "r²SCAN", "starting_structure": "a calculated one from the Open Quantum Materials Database"}, "ground_state": {"method": "r²SCAN", "program": "dft", "energy_above_hull_meV_per_atom": 51, "magnetic_order": "none"}, "notes_on_the_results": {"notes": ["In the vibration at 191 cm⁻¹, with the largest move of an atom taken as 0.1 Å, the first-order changes of length include +0.02 Å for B–Se (2.09 Å long), −0.06 to −0.04 Å for Cu–Se (2.40 to 2.46 Å long, and changing most at 2.46) and +0.08 Å for In–Se (2.59 Å long).", "For the three strongest lines, the sites with at least 15% of the kinetic energy are: Se (100%) in the A line at 191 cm⁻¹; Cu2 (48%) and Se (38%) in the E line at 147 cm⁻¹; Se (34%), Cu2 (34%), In (16%) and Cu1 (15%) in the E line at 60 cm⁻¹. An element's sites are numbered in the structure's order.", "With a least direct gap of only 0.97 eV in r²SCAN, the Raman strengths are rough, and in our test a gap of 1.2 eV gave ZnO the wrong strongest line. They grow fast as a gap narrows, so any error in the gap shows in them, and a laser of 2.33 eV that is near the real gap, or above it, gives other strengths, by resonance.", "Polar modes are given at their transverse frequencies, with only the Raman area that is scattered within about 15 cm⁻¹ of those. Their longitudinal and oblique waves scatter at other frequencies, up to 531 cm⁻¹, and are left out of the lines, the total and the shares."]}, "run_times": {"this_property": ["r²SCAN DFPT Γ-point phonons, permittivity and Born charges with their ground state (8 atoms, 128 k-points, 432-point k-mesh for the density and further k-points of its own for the field's response): 2.2 min on 16 vCPUs (AMD EPYC).", "r²SCAN DFPT Raman tensors and χ⁽²⁾ with their ground state (8 atoms, 4×4×4 k-mesh, 10×10×10 k-mesh for the density and further k-points of its own for the field's response): 18 min on 16 vCPUs (AMD EPYC).", "Together these used 5.3 vCPU-hours."]}}